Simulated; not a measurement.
{"material": "P-3m1 ZrTe₂(0001) on P6₃/mmc Ti₃Al(0001)", "family": "joints between two conductors", "design": {"substrate": "Ti3Al", "film": "ZrTe2", "fit": 1}, "method": "One abrupt interface between two stoichiometric slabs in vacuum, at 0 K, with the film strained to the substrate. Indices are on the axes of each space group's standard setting. Each crystal was relaxed beforehand in r²SCAN+rVV10 in VASP. The learned potential PET-MAD ranked its faces and endings, and with D3 chose the arrangement, and but for magnetic metals and some other magnets set the film's thinning and inner displacements and each slab's far face, which DFT holds as they are. r²SCAN+rVV10 in our DFT code (PAW, 480 eV, dipole correction) relaxed up to 6 Å on each side of the interface, and the same atoms of each slab alone, for up to three pairs of endings. The values are those of the pair with the highest work of separation less the cost of its two cuts, which is the potential's less what the bare slabs gain in DFT.", "check_against_measurements": {"summary": "The works were compared with published values for 30 pairs. The 6 pairs of solid elements, whose values rest on estimated surface energies, were 0.27 J/m² off (root mean square), but the 24 of a metal on a carbide, nitride or boride, mostly measured as liquid drops and then raised by 28% (the median by which the solid metals' calculated surface energies exceed their liquids' measured surface tensions), were 1.3 J/m² too high on average, and their differences hardly beat predicting none (1.15 against 1.26 J/m²). The work functions of 41 faces, nearly all of elements, were 0.31 eV off, and 0.11 eV too low on average. Works between other compounds, and the distance, are unchecked. About a fifth of the library was added after this comparison: most of its magnets, ordered alloys and semimetals, every crystal of over 24 atoms, and those with Pr, Nd or a noble gas.", "properties": {"work of separation": {"bar": "missed, with an error in a change of 1.18 J/m², against a bar of 0.45 and 1.44 for predicting no change", "least_change_taken_as_resolved": "1.45 J/m²"}, "contact potential": {"bar": "missed, with an error in a change of 0.41 eV, against a bar of 0.30 and 0.82 for predicting no change", "least_change_taken_as_resolved": "0.45 eV"}}}, "warnings": ["Nothing tests how far the two crystals would react in time, or whether this interface could be grown. Other faces, endings or oxygen contents can give very different values."], "caution": "Some of these results are doubtful; see the notes after them.", "substrate": {"formula": "Ti3Al", "space_group": "P6_3/mmc", "lattice_lengths_A": [5.74, 5.74, 4.624], "face": "(0001)", "cells_in_the_ending": 1, "outer_planes_before_relaxing": "Ti₃Al, Ti₃Al at 2.3 Å", "on_the_relaxed_bare_face": "each element's outermost atom lies at a depth of 0.0 Å for Al and 0.1 Å for Ti", "bare_work_function_eV": 4.36}, "film": {"formula": "ZrTe2", "space_group": "P-3m1", "lattice_lengths_A": [3.989, 3.989, 6.779], "face": "(0001)", "cells_in_the_ending": 1, "outer_planes_before_relaxing": "Te, Zr at 1.8 Å", "on_the_relaxed_bare_face": "each element's outermost atom lies at a depth of 0.0 Å for Te and 1.9 Å for Zr", "note": "The lattice lengths are the unstrained crystal's, and the bare levels the strained film's.", "bare_work_function_eV": 4.92}, "fit": "9 cells of ZrTe₂(0001) on 4 of Ti₃Al(0001), with [1-210] along [11-20], in 114.2 Å² and 134 atoms; the film is strained by −4.0% and −4.0% in the plane and +3.4% along its normal", "values": {"work_of_separation_J_per_m2": 1.67, "shortest_distance_across_A": 2.64, "contact_potential_eV": 0.57}, "standard_errors": {}, "definitions": {"work_of_separation_J_per_m2": "The energy to part the interface into two relaxed slabs, with the film still strained.", "shortest_distance_across_A": "The shortest distance between an atom of the substrate and one of the film.", "contact_potential_eV": "The film's work function less the substrate's, on the bare faces that join."}, "search": ["the learned potential PET-MAD, with D3's dispersion, relaxed 32 placings, and has a work of separation of 1.84 J/m² for this one", "Ti₃Al ends, before relaxing and in one cell of its face, in Ti₃Al, Ti₃Al at 2.3 Å", "ZrTe₂ ends, before relaxing and in one cell of its face, in Te, Zr at 1.8 Å"], "other_endings": [], "bonding": "shortest distance across 2.64 Å (Te–Ti, the film's atom first); contacts within 1.17 times their covalent radii and 0.7 Å of both atoms' shortest: Te–Ti 18.4 per nm² at 2.64–3.19 Å, Te–Al 2.6 per nm² at 2.77–2.78 Å", "structure": {"cell_A": [[11.481, 0.0, 0.0], [-5.74, 9.943, 0.0], [0.0, 0.0, 35.84]], "symbols": "Ti Ti Ti Al Ti Ti Ti Al Ti Ti Ti Al Ti Ti Ti Al Ti Ti Ti Al Ti Ti Ti Al Ti Ti Ti Al Ti Ti Ti Al Ti Ti Ti Al Ti Ti Ti Al Ti Ti Ti Al Ti Ti Ti Al Ti Ti Ti Al Ti Ti Ti Al Ti Ti Ti Al Ti Ti Ti Al Ti Ti Ti Al Ti Ti Ti Al Ti Ti Ti Al Ti Ti Ti Al Te Zr Te Te Zr Te Te Zr Te Te Zr Te Te Zr Te Te Zr Te Te Zr Te Te Zr Te Te Zr Te Te Zr Te Te Zr Te Te Zr Te Te Zr Te Te Zr Te Te Zr Te Te Zr Te Te Zr Te Te Zr Te", "substrate_atoms": 80, "positions_from_the_learned_potential_A": [[1.52, 0.87, 6.87], [2.87, 3.21, 6.87], [4.21, 0.88, 6.87], [-0.0, 3.31, 6.77], [1.42, 4.13, 9.1], [0.0, 1.68, 9.1], [-1.41, 4.13, 9.1], [2.87, 1.66, 9.15], [1.46, 0.85, 11.44], [2.87, 3.28, 11.44], [4.28, 0.85, 11.44], [-0.0, 3.31, 11.44], [1.43, 4.14, 13.8], [0.0, 1.68, 13.79], [-1.41, 4.13, 13.79], [2.84, 1.67, 13.74], [1.51, 0.85, 16.12], [2.89, 3.23, 16.13], [4.32, 0.82, 15.85], [0.01, 3.31, 15.99], [-1.35, 5.85, 6.87], [-0.0, 8.18, 6.87], [1.34, 5.85, 6.87], [-2.87, 8.28, 6.77], [-1.45, 9.1, 9.1], [-2.87, 6.66, 9.1], [-4.28, 9.1, 9.1], [0.0, 6.63, 9.15], [-1.41, 5.82, 11.44], [-0.0, 8.25, 11.44], [1.41, 5.82, 11.44], [-2.87, 8.29, 11.44], [-1.46, 9.1, 13.65], [-2.87, 6.64, 13.79], [-4.29, 9.11, 13.78], [0.0, 6.59, 13.74], [-1.38, 5.86, 16.12], [-0.01, 8.3, 15.85], [1.37, 5.86, 16.13], [-2.8, 8.33, 15.88], [7.26, 0.87, 6.87], [8.61, 3.21, 6.87], [9.95, 0.88, 6.87], [5.74, 3.31, 6.77], [7.16, 4.13, 9.1], [5.74, 1.68, 9.1], [4.33, 4.13, 9.1], [8.61, 1.66, 9.15], [7.21, 0.85, 11.44], [8.61, 3.28, 11.44], [10.02, 0.85, 11.44], [5.74, 3.31, 11.44], [7.16, 4.13, 13.78], [5.74, 1.69, 13.64], [4.32, 4.13, 13.78], [8.64, 1.67, 13.73], [7.16, 0.82, 15.84], [8.59, 3.23, 16.1], [9.96, 0.85, 16.11], [5.74, 3.21, 15.88], [4.39, 5.85, 6.87], [5.74, 8.18, 6.87], [7.08, 5.85, 6.87], [2.87, 8.28, 6.77], [4.29, 9.1, 9.1], [2.87, 6.66, 9.1], [1.46, 9.1, 9.1], [5.74, 6.63, 9.15], [4.34, 5.82, 11.44], [5.74, 8.25, 11.44], [7.15, 5.82, 11.44], [2.87, 8.29, 11.44], [4.29, 9.11, 13.78], [2.86, 6.65, 13.78], [1.46, 9.1, 13.65], [5.74, 6.63, 13.79], [4.32, 5.81, 16.09], [5.73, 8.25, 16.11], [7.14, 5.81, 16.11], [2.78, 8.34, 15.88], [5.71, 8.83, 29.07], [3.8, 9.92, 27.22], [-0.04, 1.09, 25.37], [5.71, 8.82, 22.21], [3.82, 9.81, 20.32], [-0.03, 1.16, 18.51], [1.88, 2.2, 29.07], [-0.03, 3.29, 27.22], [1.88, 4.4, 25.37], [1.95, 2.15, 22.12], [-0.04, 3.29, 20.53], [1.8, 4.36, 18.52], [3.79, 5.51, 29.07], [1.89, 6.61, 27.22], [3.79, 7.72, 25.37], [3.79, 5.51, 22.22], [1.99, 6.64, 20.32], [3.85, 7.67, 18.36], [-1.95, 8.83, 29.07], [-3.85, 9.92, 27.22], [3.79, 1.09, 25.37], [-1.85, 8.88, 22.05], [-3.89, 9.81, 20.32], [3.59, 1.21, 18.38], [5.71, 2.2, 29.07], [3.8, 3.29, 27.22], [5.7, 4.4, 25.37], [5.7, 2.09, 22.05], [3.87, 3.38, 20.33], [5.7, 4.48, 18.35], [7.62, 5.51, 29.07], [5.71, 6.61, 27.22], [-3.86, 7.72, 25.37], [7.62, 5.51, 22.22], [5.71, 6.61, 20.39], [-3.92, 7.68, 18.36], [1.88, 8.83, 29.07], [-0.03, 9.92, 27.22], [7.62, 1.09, 25.37], [1.79, 8.87, 22.05], [-0.02, 9.93, 20.02], [7.83, 1.21, 18.38], [9.53, 2.2, 29.07], [7.63, 3.29, 27.22], [-1.95, 4.4, 25.37], [9.45, 2.15, 22.12], [7.53, 3.38, 20.32], [-1.89, 4.37, 18.51], [-0.03, 5.51, 29.07], [-1.94, 6.61, 27.22], [-0.04, 7.72, 25.37], [-0.03, 5.6, 22.12], [-2.06, 6.64, 20.32], [-0.03, 7.48, 18.38]], "relaxed_positions_A": [[1.52, 0.87, 6.87], [2.87, 3.21, 6.87], [4.21, 0.88, 6.87], [-0.0, 3.31, 6.77], [1.42, 4.13, 9.1], [0.0, 1.68, 9.1], [-1.41, 4.13, 9.1], [2.87, 1.66, 9.15], [1.46, 0.85, 11.44], [2.87, 3.28, 11.44], [4.28, 0.85, 11.44], [0.0, 3.31, 11.44], [1.42, 4.14, 13.79], [-0.0, 1.68, 13.78], [-1.42, 4.14, 13.78], [2.84, 1.67, 13.74], [1.49, 0.84, 16.1], [2.89, 3.25, 16.11], [4.33, 0.81, 15.87], [-0.01, 3.32, 15.96], [-1.35, 5.85, 6.87], [-0.0, 8.18, 6.87], [1.34, 5.85, 6.87], [-2.87, 8.28, 6.77], [-1.45, 9.1, 9.1], [-2.87, 6.66, 9.1], [-4.28, 9.1, 9.1], [0.0, 6.63, 9.15], [-1.41, 5.82, 11.44], [0.0, 8.25, 11.44], [1.41, 5.82, 11.44], [-2.87, 8.29, 11.44], [-1.47, 9.1, 13.68], [-2.87, 6.63, 13.8], [-4.31, 9.11, 13.8], [0.0, 6.6, 13.73], [-1.39, 5.85, 16.09], [-0.0, 8.32, 15.86], [1.4, 5.85, 16.11], [-2.81, 8.32, 15.88], [7.26, 0.87, 6.87], [8.61, 3.21, 6.87], [9.95, 0.88, 6.87], [5.74, 3.31, 6.77], [7.16, 4.13, 9.1], [5.74, 1.68, 9.1], [4.33, 4.13, 9.1], [8.61, 1.66, 9.15], [7.21, 0.85, 11.44], [8.61, 3.28, 11.44], [10.02, 0.85, 11.44], [5.74, 3.31, 11.44], [7.17, 4.15, 13.8], [5.73, 1.69, 13.67], [4.3, 4.15, 13.79], [8.63, 1.67, 13.73], [7.14, 0.81, 15.85], [8.59, 3.24, 16.08], [9.98, 0.84, 16.09], [5.74, 3.23, 15.88], [4.39, 5.85, 6.87], [5.74, 8.18, 6.87], [7.08, 5.85, 6.87], [2.87, 8.28, 6.77], [4.29, 9.1, 9.1], [2.87, 6.66, 9.1], [1.46, 9.1, 9.1], [5.74, 6.63, 9.15], [4.34, 5.82, 11.44], [5.74, 8.25, 11.44], [7.15, 5.82, 11.44], [2.87, 8.29, 11.44], [4.3, 9.11, 13.79], [2.87, 6.63, 13.79], [1.46, 9.1, 13.67], [5.74, 6.63, 13.82], [4.34, 5.83, 16.15], [5.73, 8.24, 16.16], [7.14, 5.81, 16.17], [2.8, 8.33, 15.88], [5.68, 8.84, 29.04], [3.77, 9.94, 27.19], [-0.06, 1.1, 25.34], [5.71, 8.8, 22.2], [3.84, 9.9, 20.36], [-0.02, 1.16, 18.48], [1.86, 2.21, 29.04], [-0.05, 3.31, 27.19], [1.85, 4.42, 25.34], [1.93, 2.17, 22.21], [-0.03, 3.3, 20.51], [1.82, 4.36, 18.49], [3.77, 5.53, 29.04], [1.86, 6.62, 27.19], [3.77, 7.73, 25.34], [3.82, 5.52, 22.2], [1.92, 6.58, 20.36], [3.8, 7.71, 18.39], [-1.97, 8.84, 29.04], [-3.88, 9.94, 27.19], [3.77, 1.1, 25.34], [-1.89, 8.85, 22.08], [-3.9, 9.91, 20.37], [3.64, 1.18, 18.39], [5.68, 2.21, 29.04], [3.77, 3.31, 27.19], [5.68, 4.42, 25.34], [5.71, 2.14, 22.08], [3.79, 3.35, 20.37], [5.7, 4.41, 18.39], [7.6, 5.53, 29.04], [5.69, 6.62, 27.19], [-3.89, 7.73, 25.34], [7.6, 5.52, 22.19], [5.71, 6.61, 20.35], [-3.86, 7.72, 18.39], [1.86, 8.84, 29.04], [-0.05, 9.94, 27.19], [7.59, 1.1, 25.34], [1.84, 8.85, 22.08], [-0.02, 9.92, 20.14], [7.79, 1.19, 18.39], [9.51, 2.21, 29.04], [7.6, 3.31, 27.19], [-1.97, 4.42, 25.34], [9.49, 2.17, 22.2], [7.63, 3.35, 20.36], [-1.88, 4.37, 18.48], [-0.06, 5.53, 29.04], [-1.97, 6.62, 27.19], [-0.06, 7.73, 25.34], [-0.03, 5.56, 22.2], [-1.97, 6.58, 20.36], [-0.03, 7.52, 18.38]], "largest_force_eV_per_A": 0.022}, "notes_on_the_results": {"warnings": ["ZrTe₂ has few states at its Fermi level, which its faces, strain or doping can therefore move, and it's calculated without spin–orbit coupling."]}, "run_times": ["structure search with the learned potential PET-MAD and D3 (134 atoms): 130 s on 16 vCPUs (Intel Xeon).", "r²SCAN+rVV10 relaxation of a slab in our DFT code, 3 runs (54 to 134 atoms): 54 to 452 s each on 16 vCPUs (Intel Xeon).", "r²SCAN+rVV10 single point of a slab in our DFT code (134 atoms): 670 s on 60 vCPUs (Intel Xeon).", "r²SCAN+rVV10 single point of a slab in our DFT code, 2 runs (54 to 80 atoms): 207 to 289 s each on 16 vCPUs (Intel Xeon)."]}